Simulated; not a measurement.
{"step": "HI* → H* + I*", "covered_by": "I*, 14 in the cell, or 8.9 a nm²", "face": "IrSi(011)", "about": "Part of a network of reactions for the thermal atomic layer deposition of IrSi on itself. The slab was cut from the crystal at rev-vdW-DF2's lattice (a = 5.556, b = 3.295, c = 6.265 Å), and is 7.4 Å thick, with its lowest 50% of atoms held and Si outermost. In rev-vdW-DF2 it had the lowest surface energy, by only 1 to 3%, of 38 endings of 9 low-index faces that aren't polar, each in its smallest cell, at chemical potentials midway between those of the film's equilibria with its two neighbouring solids. In rev-vdW-DF2's tests of this slab with Cl, CO and an adatom, a finer k-mesh than the energies' moved an energy of adsorption by up to 0.03 eV (1.6%), and more held layers by 0.07 eV (4.1%), where the percentages are of those energies' mean size.", "method": "Plane-wave PAW DFT in our DFT code. rev-vdW-DF2 made the structures and vibrations, from starts that learned potentials proposed, and r²SCAN+rVV10, optB88-vdW and RPBE are single points on those structures. optB88-vdW is close kin to rev-vdW-DF2, so their agreement shows little. RPBE has no dispersion, so it binds large fragments too weakly, to the slab and to each other. A star marks what is adsorbed. Energies are electronic, with no zero-point energy unless they say so. PET-MAD ran with D3 dispersion. The slab is Ir48Si48, with its lowest 48 atoms held, in a cell of 1.57 nm² by 27.5 Å, with a dipole correction. Its k-mesh is 2×2 shifted for structures and 2×2 shifted for energies, which are extrapolated from a Gaussian smearing of 0.2 eV. Each energy had a search for lower electronic states. rev-vdW-DF2's also tested for a magnet, and the other methods have spin only where it found one. In a bond or a structure the slab's atoms are marked (s) and the layer's (l), and z is from the slab's highest atom under the layer alone. Atoms count as bonded within 1.22 times the sum of their covalent radii plus 0.1 Å, and hollows of different stacking aren't told apart. Wavenumbers are with the slab held still, so by the reduced mass the stretch of a bond to one of its atoms is too low, by up to about half where that atom is much the lighter. The layer is held still too, so the stretch of a heavy atom's bond to one of its light atoms can be several times too low. The layer's copies are spectators, and whatever the equation names is added to them. Every structure has that same count, which stay whole on the slab but are arranged anew, and its energy is taken against the layer alone, as its own search arranged it, which needn't be the lowest way. What is added can squeeze the spectators into the rest of a small cell, which can cost more than on a wide face at this coverage. Only a metal atom that is added, bare or in a complex, may bond to spectators, and not if one of its ligands is their like. Any other bond to one counts as another species, and so as another step. Whether such a layer would form, or last at a process's temperature, isn't tested here. Each reactant and product is at its lowest found, in a cell of its own with the whole layer.", "the_layer_alone_in_rev-vdW-DF2": {"copies_by_their_bonds": {"I to 1 Si": 7, "I to 2 Ir": 4, "I to 2 Ir and 1 Si": 3}}, "search": "The learned potential PET-MAD began 36 scans and 80 guesses with the bonds half made, tried tops in 64 further arrangements of the spectators, and refined the lowest.", "known_errors": ["Against 15 barriers of small molecules on Ru, Rh, Ir and NiAl, derived from measurements (three are those of functionals that match molecular beams, one of them RPBE), the mean absolute error was 0.41 eV (46% of the mean size) in rev-vdW-DF2, 0.50 (55%) in r²SCAN+rVV10, 0.35 (39%) in optB88-vdW and 0.16 (18%) in RPBE. On average rev-vdW-DF2 put the 7 from the gas 0.56 eV (77%) too low, the 5 splittings on the surface 0.29 eV (31%) too low and the 3 recombinations 0.28 eV (22%) too high. In rev-vdW-DF2, 29 differences between them of over 0.2 eV (0.87 on average) were 58% off, and 86% had the right sign. So rev-vdW-DF2 missed our pass mark (0.2 eV and 25%, with differences under 50% off and 85% right in sign). RPBE met it. Trends between faces are barely tested. No measured case had a halogen, a precursor or a large ligand, or was on Mo or a silicide.", "That check is of clean faces. Among spectators only two values were checked, water's binding among O on Ru and CO's barrier to burning among O on Rh (with 0.44 of a layer, against the measured 0.5), and the mean absolute error was 0.18 eV (20% of the mean size) in rev-vdW-DF2, 0.33 (37%) in r²SCAN+rVV10, 0.18 (21%) in optB88-vdW and 0.27 (30%) in RPBE. These are too few for a pass.", "A lower arrangement may exist. A fragment that is no step's reactant has seldom had such a start.", "Of 161 random states and tops on covered faces, a search twice as long from another seed found one lower by over 0.1 eV for 29 (18%), by 1.12 eV at most, and only a higher one for 25. It found one for 1 of the 2 that had none.", "In 14 random cases with no spin in the narrower cells, VASP's r²SCAN+rVV10 gave the saddles' heights over their two ends within 0.008 eV of this program's on average (1.0% of their mean size), and 0.04 eV at worst."], "outcome": "Its barrier is unknown, which doesn't show that the step is slow. The search with the potential found no path from these reactants to these products. That may mean that the layer leaves it no room or reacts with it, or only that the search failed.", "reaction_energy_eV": {"covered": {"rev-vdW-DF2": -0.09, "r²SCAN+rVV10": -0.15, "optB88-vdW": 0.19, "RPBE": 0.61, "range": "0.76 eV, 292% of their mean size (0.34 eV without RPBE)", "signs": "differ"}, "clean": {"rev-vdW-DF2": -1.36, "r²SCAN+rVV10": -1.63, "optB88-vdW": -1.33, "RPBE": -1.46}}, "notes": ["HI* is bound differently on the clean face (I to 1 Ir), so the two faces' values are of unlike states."], "doubts": ["Some of these results are doubtful; see the notes after them."], "notes_on_the_results": {"doubts": ["In rev-vdW-DF2 3 of 6 starts of HI* on the clean face didn't stay as they were. The lowest of those became H* + I*, 1.38 eV below the given state, which may be short-lived."]}, "run_times": ["a search for a fragment's layers with the learned potential PET-MAD (116 atoms): 2,342 s on 16 vCPUs (AMD EPYC).", "anneals by molecular dynamics, and relaxations with a learned potential, and not DFT (110 atoms): 118 s on one shared H100.", "relaxations with a learned potential, and not DFT (110 atoms): 1 s on one shared H100.", "rev-vdW-DF2 relaxation of a slab in our DFT code, 4 runs (110 atoms): 143 to 281 s each on 16 vCPUs (AMD EPYC).", "rev-vdW-DF2 single point on a slab in our DFT code, with a search for lower electronic states (110 atoms): 474 s on 16 vCPUs (AMD EPYC).", "a search for a fragment's poses with the learned potential PET-MAD (98 atoms): 274 s on 16 vCPUs (Intel Xeon).", "a search for a step's saddles with the learned potential PET-MAD, 2 runs (98 to 112 atoms): 1,173 to 1,723 s each on 16 vCPUs (AMD EPYC).", "a search for a fragment's poses among spectators with the learned potential PET-MAD (112 atoms): 380 s on 16 vCPUs (AMD EPYC)."]}